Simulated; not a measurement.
{"formula": "Zn2GeSiN4", "space_group": "I-42m", "property": "effective masses", "method": {"name": "r²SCAN without spin–orbit coupling or phonons, as the bare bands' conductivity masses, averaged over each edge's carriers at 300 K", "program": "The DFT code and BoltzTraP2 26.3.1", "known_error": "In our tests against HSE06 with spin–orbit coupling, r²SCAN's mean masses were 8% off for the electrons of 12 semiconductors and 13% off for the holes of nine, which were mostly too light."}, "notes": ["A carrier's mass is the harmonic mean over directions.", "The distance to the next band is the least at one k-point, among the states within 0.1 eV of the edge.", "Coordinates of k are in the reciprocal axes of the conventional cell.", "The remaining notes are on the crystal's structure and ground state.", "The gap in r²SCAN is typically 20 to 30% too narrow, by our tests."], "caution": "The crystal's structure or ground state is in some doubt; see the notes after the results.", "structure": {"cell": {"a": 4.309, "c": 9.227}, "sites": [["Zn", "4d", 0, 0.5, 0.25], ["Ge", "2a", 0, 0, 0], ["Si", "2b", 0, 0, 0.5], ["N", "8i", 0.2383, 0.2383, 0.3919]], "relaxed_in": "r²SCAN", "starting_structure": "a calculated one from the Alexandria database"}, "values": {"electron_mass_mₑ": 0.27, "electron_masses_by_direction_mₑ": {"in the ab plane": 0.24, "along c": 0.35}, "electron_density_of_states_mass_mₑ": 0.27, "effective_density_of_conduction_states_at_300_K_per_cm3": 3.5e+18, "conduction_bottom_at": "Γ", "distance_to_the_next_conduction_band_eV": 1.64, "hole_mass_mₑ": 1.5, "hole_masses_by_direction_mₑ": {"in the ab plane": 1.0, "along c": 19}, "hole_density_of_states_mass_mₑ": 3.9, "effective_density_of_valence_states_at_300_K_per_cm3": 1.9e+20, "valence_top_at": "zone-boundary point k = (0.5, 0.5, 0)", "distance_to_the_next_valence_band_eV": 0.0}, "ground_state": {"method": "r²SCAN", "program": "dft", "energy_above_hull_meV_per_atom": 73, "magnetic_order": "none"}, "notes_on_the_results": {"notes": ["The remaining notes are on the crystal's structure and ground state.", "Another structure of this formula, one from the Materials Project in space group P2_1, lies 67 meV per atom below the crystal."]}, "run_times": {"this_property": ["r²SCAN single point with band energies, 6 runs (8 atoms, 128 k-points): from 9 s (bands at 54 k-points) to 23 s (bands at 320 k-points) on 4 vCPUs (AMD EPYC), summing to 1.7 min.", "BoltzTraP2, band interpolation and Boltzmann transport (8 atoms, 3 bands, 582 irreducible k-points): 30 s on 4 vCPUs (Intel Xeon).", "Together these used 8.7 vCPU-minutes."]}}